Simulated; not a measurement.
{"material": "V₂Ga₅ on GaAs(001)", "family": "metallic compounds on III–V and II–VI semiconductors", "design": {"semiconductor": "GaAs", "face": "(001)", "contact": "V2Ga5"}, "name": "V₂Ga₅ on GaAs(001)", "semiconductor": "GaAs", "semiconductor_face": "(001)", "contact": "V2Ga5", "contact_structure": "relaxed from COD 9008112", "contact_space_group": "P4/mbm", "spin": "none, so any magnetic order is left out", "terminating_element": null, "segregated_element": null, "method": "Periodic cells of alternating semiconductor and contact, each with two interfaces and its own orientation of the contact, which takes the strain. The learned potential PET-MAD chose each cell's endings and arrangement. Our DFT code then relaxed all but the semiconductor's middle in r²SCAN (PAW, 480 eV). A barrier joins r²SCAN's Fermi level to the bulk's HSE06 band edges through the electrostatic potential in that middle, with spin–orbit coupling in the valence edge. It and the interface energy are means of the cell's two interfaces. The interface energy is against the bulk semiconductor and the strained contact, whose strain energy is the learned potential's, at the chemical potentials given, which are in the middle of any range that is left free, and against the pure element for any added atoms. That with no reservoir has each cell at the potentials that favour it least, of those that the two crystals allow. A relaxation has settled once its forces are under 0.12 eV/Å and the next step promises under 0.03 eV, or once they are under 0.35 eV/Å and two steps have gained under 0.03 eV.", "check_against_measurements": {"summary": "This method failed its comparison with measurements on such contacts. Against 47 published barriers of cleanly laid contacts on III–V crystals, nearly all pure metals and two on an antimony-covered face, it was 0.30 eV off (root mean square), and 0.19 eV too low on average. The difference between two contacts on one crystal was 0.22 eV off, which is worse than the 0.17 eV of predicting none, though the difference between two semiconductors under one metal did beat that. These compounds, the ordered alloys and interface energies are unchecked. So these values are this method's, and aren't known to be a real contact's.", "properties": {}}, "notes": ["arsenic's chemical potential is against its layers as r²SCAN relaxed them, which lie much further apart than in grey arsenic", "every interface is clean and at 0 K; the search lets the outer 3 to 4 Å of each crystal mix, which for a reactive metal can take up most or all of the contact, as that may be only 11 Å thick", "the search is short and can miss the lowest arrangement, and the barriers have no image lowering or band bending", "the k-mesh is shifted to leave out the zone's centre, so states at a band's very edge aren't sampled; a negative barrier means that the Fermi level lies in the band, and its size is rough", "VASP supplied the band edges' small steps from the k-mesh to the true extrema, and the spin–orbit shift"], "electron_barrier_eV": 0.68, "hole_barrier_eV": 0.54, "hse06_band_gap_eV": 1.23, "interface_energy_J_per_m2": 1.04, "interface_energy_with_no_reservoir_J_per_m2": 1.2, "values_are": "means over the cells", "cells_without_a_result": 0, "barrier_standard_error_eV": 0.1, "barrier_standard_error_is": "from the 0.14 eV by which such a contact's cells usually scatter", "chemical_potentials_against_the_elements_eV": {"Ga": -0.19, "As": -0.72, "V": -0.47}, "cells": [{"contact_face": "(110)", "contact_strains_percent": [0.7, -4.5], "area_angstrom2": 96.5, "formula": "As42Ga132V30", "electron_barrier_eV": 0.67, "hole_barrier_eV": 0.56, "interface_energy_J_per_m2": 1.13, "k_mesh": [4, 2, 1], "largest_force_eV_per_angstrom": 0.055, "relaxation_settled": true, "thickest_mixed_layer_angstrom": 0.0, "contact_atoms": 114, "contact_atoms_over_3.6_angstrom_from_the_semiconductors": 84, "structure_from_the_learned_potential": {"lattice_angstrom": [[8.019, 0.0, 0.0], [0.0, 12.029, 0.0], [3.466, 0.078, 39.387]], "species": ["Ga", "Ga", "Ga", "Ga", "Ga", "Ga", "V", "V", "V", "V", "V", "Ga", "V", "Ga", "Ga", "Ga", "Ga", "Ga", "Ga", "Ga", "Ga", "Ga", "Ga", "Ga", "Ga", "Ga", "Ga", "Ga", "Ga", "Ga", "As", "As", "As", "As", "As", "As", "Ga", "Ga", "Ga", "Ga", "Ga", "Ga", "As", "As", "As", "As", "As", "As", "Ga", "Ga", "Ga", "Ga", "Ga", "Ga", "As", "As", "As", "As", "As", "As", "Ga", "Ga", "Ga", "Ga", "Ga", "Ga", "As", "As", "As", "As", "As", "As", "Ga", "Ga", "Ga", "Ga", "Ga", "Ga", "As", "As", "As", "As", "As", "As", "Ga", "Ga", "Ga", "Ga", "Ga", "Ga", "As", "As", "As", "As", "As", "As", "Ga", "Ga", "Ga", "Ga", "Ga", "Ga", "As", "As", "As", "As", "As", "As", "Ga", "Ga", "Ga", "Ga", "Ga", "Ga", "Ga", "Ga", "Ga", "Ga", "Ga", "Ga", "Ga", "Ga", "Ga", "Ga", "Ga", "V", "Ga", "V", "V", "V", "V", "V", "Ga", "Ga", "Ga", "Ga", "Ga", "Ga", "Ga", "Ga", "Ga", "Ga", "Ga", "Ga", "Ga", "Ga", "Ga", "V", "V", "V", "Ga", "Ga", "Ga", "V", "V", "V", "Ga", "Ga", "Ga", "Ga", "Ga", "Ga", "Ga", "Ga", "Ga", "Ga", "Ga", "Ga", "V", "V", "V", "V", "V", "V", "Ga", "Ga", "Ga", "Ga", "Ga", "Ga", "Ga", "Ga", "Ga", "Ga", "Ga", "Ga", "Ga", "Ga", "Ga", "V", "V", "V", "Ga", "Ga", "Ga", "V", "V", "V", "Ga", "Ga", "Ga", "Ga", "Ga", "Ga"], "cartesian_positions_angstrom": [[3.975, 7.279, -14.321], [3.974, 4.602, -14.316], [1.287, 7.302, -14.257], [6.66, 7.303, -14.254], [1.287, 4.575, -14.25], [6.658, 4.576, -14.247], [2.646, 11.956, -14.107], [5.296, 11.957, -14.104], [7.985, 11.959, -14.041], [2.604, 5.948, -12.446], [5.337, 5.948, -12.433], [3.976, 1.463, -12.426], [7.978, 5.949, -12.371], [3.969, 10.43, -12.387], [6.642, 10.555, -12.256], [1.311, 1.355, -12.26], [1.302, 10.544, -12.257], [6.642, 1.35, -12.257], [3.974, 8.001, -11.81], [3.976, 3.885, -11.796], [6.673, 8.073, -11.619], [1.272, 8.066, -11.615], [6.677, 3.84, -11.588], [1.276, 3.845, -11.586], [2.161, 5.99, -9.984], [2.599, 10.038, -9.964], [5.898, 5.988, -9.976], [2.588, 1.986, -9.953], [5.406, 10.03, -9.958], [5.388, 1.979, -9.95], [2.04, 12.024, -8.564], [5.974, 12.022, -8.567], [2.032, 8.02, -8.55], [6.0, 8.016, -8.546], [2.023, 3.995, -8.518], [6.004, 3.987, -8.522], [-0.005, 0.001, -7.159], [0.004, 8.055, -7.123], [4.008, 12.025, -7.07], [8.021, 3.974, -7.097], [4.013, 8.004, -7.072], [4.013, 4.016, -7.059], [4.01, 2.002, -5.665], [4.01, 6.012, -5.657], [4.01, 10.016, -5.67], [8.02, 1.98, -5.685], [8.021, 6.019, -5.713], [8.02, 10.043, -5.694], [6.015, 10.024, -4.253], [6.015, 2.005, -4.253], [6.015, 6.015, -4.253], [2.005, 10.024, -4.253], [2.005, 2.005, -4.253], [2.005, 6.015, -4.253], [6.015, 0.0, -2.835], [6.015, 4.01, -2.835], [6.015, 8.019, -2.835], [2.005, 12.029, -2.835], [2.005, 4.01, -2.835], [2.005, 8.019, -2.835], [0.0, 8.019, -1.418], [0.0, 0.0, -1.418], [0.0, 4.01, -1.418], [4.01, 8.019, -1.418], [4.01, 0.0, -1.418], [4.01, 4.01, -1.418], [0.0, 10.024, 0.0], [0.0, 2.005, 0.0], [0.0, 6.015, 0.0], [4.01, 10.024, 0.0], [4.01, 2.005, 0.0], [4.01, 6.015, 0.0], [2.005, 6.015, 1.418], [2.005, 10.024, 1.418], [2.005, 2.005, 1.418], [6.015, 6.015, 1.418], [6.015, 10.024, 1.418], [6.015, 2.005, 1.418], [2.005, 8.019, 2.835], [2.005, 12.029, 2.835], [2.005, 4.01, 2.835], [6.015, 8.019, 2.835], [6.015, 12.029, 2.835], [6.015, 4.01, 2.835], [4.01, 4.01, 4.253], [4.01, 8.019, 4.253], [4.01, 0.0, 4.253], [8.019, 4.01, 4.253], [8.019, 8.019, 4.253], [8.019, 0.0, 4.253], [3.981, 6.014, 5.677], [4.0, 10.016, 5.676], [4.002, 2.012, 5.675], [8.071, 6.014, 5.683], [8.018, 10.015, 5.676], [8.02, 2.013, 5.676], [6.025, 6.02, 7.004], [6.01, 2.003, 7.077], [6.008, 10.034, 7.08], [2.001, 2.034, 7.098], [1.998, 9.999, 7.098], [2.023, 6.016, 7.183], [6.024, 4.049, 8.441], [6.016, 7.988, 8.447], [1.966, 12.03, 8.468], [5.969, 0.004, 8.537], [2.023, 8.029, 8.664], [2.029, 4.001, 8.664], [8.003, 12.031, 9.951], [7.926, 8.068, 9.952], [7.932, 3.964, 9.951], [3.92, 12.023, 9.971], [4.141, 3.925, 9.987], [4.129, 8.097, 9.994], [4.773, 2.007, 11.514], [7.41, 2.039, 11.527], [7.417, 9.995, 11.525], [4.772, 10.015, 11.531], [2.078, 2.103, 11.823], [2.078, 9.935, 11.83], [7.446, 4.715, 12.292], [7.442, 7.339, 12.304], [4.721, 4.719, 12.302], [4.723, 7.344, 12.32], [2.077, 7.547, 12.538], [0.729, 0.007, 12.509], [2.078, 4.489, 12.542], [3.426, 0.004, 12.515], [6.103, 0.003, 12.513], [6.088, 6.019, 14.157], [0.764, 6.022, 14.209], [3.392, 6.021, 14.223], [7.434, 1.398, 14.274], [4.748, 1.396, 14.276], [7.441, 10.644, 14.276], [4.755, 10.647, 14.28], [2.08, 1.35, 14.373], [2.088, 10.694, 14.378], [2.082, 8.152, 15.118], [7.437, 8.143, 14.996], [4.745, 8.145, 14.998], [2.086, 3.894, 15.124], [7.441, 3.902, 14.999], [4.75, 3.9, 14.998], [2.082, 6.026, 16.532], [7.426, 6.026, 16.492], [4.758, 6.026, 16.495], [0.735, 2.172, 16.552], [6.091, 2.184, 16.506], [3.427, 2.172, 16.558], [2.085, 0.007, 16.606], [7.419, 0.006, 16.552], [4.77, 0.006, 16.555], [0.736, 9.87, 16.556], [6.092, 9.857, 16.509], [3.428, 9.87, 16.562], [2.084, 3.894, 18.011], [7.427, 3.9, 17.98], [4.761, 3.9, 17.985], [2.086, 8.151, 18.022], [7.429, 8.145, 17.992], [4.763, 8.145, 17.997], [2.091, 10.644, 18.828], [7.433, 10.65, 18.803], [4.763, 10.649, 18.808], [2.094, 1.402, 18.829], [7.436, 1.396, 18.803], [4.766, 1.397, 18.808], [0.744, 6.021, 18.814], [6.091, 6.021, 18.8], [3.423, 6.021, 18.822], [0.753, 0.006, 20.649], [6.092, 0.006, 20.636], [3.424, 0.006, 20.666], [2.094, 4.629, 20.647], [7.436, 4.622, 20.624], [4.764, 4.626, 20.639], [2.088, 7.412, 20.65], [7.43, 7.419, 20.627], [4.759, 7.414, 20.642], [2.091, 2.123, 21.467], [7.435, 2.13, 21.436], [4.761, 2.123, 21.459], [2.094, 9.918, 21.474], [7.439, 9.91, 21.442], [4.764, 9.918, 21.466], [2.094, 0.009, 22.985], [7.436, 0.008, 22.94], [4.761, 0.01, 22.98], [0.757, 8.189, 22.896], [6.089, 8.188, 22.892], [3.424, 8.197, 22.924], [2.097, 6.018, 22.884], [7.435, 6.018, 22.839], [4.756, 6.018, 22.879], [0.758, 3.851, 22.892], [6.09, 3.85, 22.888], [3.425, 3.842, 22.922], [2.083, 9.904, 24.463], [7.437, 9.912, 24.354], [4.774, 9.905, 24.456], [2.084, 2.139, 24.465], [7.439, 2.132, 24.353], [4.777, 2.139, 24.461]]}, "structure_relaxed_in_r2scan": {"lattice_angstrom": [[8.019, 0.0, 0.0], [0.0, 12.029, 0.0], [3.458, 0.78, 39.541]], "species": ["Ga", "Ga", "Ga", "Ga", "Ga", "Ga", "V", "V", "V", "V", "V", "Ga", "V", "Ga", "Ga", "Ga", "Ga", "Ga", "Ga", "Ga", "Ga", "Ga", "Ga", "Ga", "Ga", "Ga", "Ga", "Ga", "Ga", "Ga", "As", "As", "As", "As", "As", "As", "Ga", "Ga", "Ga", "Ga", "Ga", "Ga", "As", "As", "As", "As", "As", "As", "Ga", "Ga", "Ga", "Ga", "Ga", "Ga", "As", "As", "As", "As", "As", "As", "Ga", "Ga", "Ga", "Ga", "Ga", "Ga", "As", "As", "As", "As", "As", "As", "Ga", "Ga", "Ga", "Ga", "Ga", "Ga", "As", "As", "As", "As", "As", "As", "Ga", "Ga", "Ga", "Ga", "Ga", "Ga", "As", "As", "As", "As", "As", "As", "Ga", "Ga", "Ga", "Ga", "Ga", "Ga", "As", "As", "As", "As", "As", "As", "Ga", "Ga", "Ga", "Ga", "Ga", "Ga", "Ga", "Ga", "Ga", "Ga", "Ga", "Ga", "Ga", "Ga", "Ga", "Ga", "Ga", "V", "Ga", "V", "V", "V", "V", "V", "Ga", "Ga", "Ga", "Ga", "Ga", "Ga", "Ga", "Ga", "Ga", "Ga", "Ga", "Ga", "Ga", "Ga", "Ga", "V", "V", "V", "Ga", "Ga", "Ga", "V", "V", "V", "Ga", "Ga", "Ga", "Ga", "Ga", "Ga", "Ga", "Ga", "Ga", "Ga", "Ga", "Ga", "V", "V", "V", "V", "V", "V", "Ga", "Ga", "Ga", "Ga", "Ga", "Ga", "Ga", "Ga", "Ga", "Ga", "Ga", "Ga", "Ga", "Ga", "Ga", "V", "V", "V", "Ga", "Ga", "Ga", "V", "V", "V", "Ga", "Ga", "Ga", "Ga", "Ga", "Ga"], "cartesian_positions_angstrom": [[3.97, 6.643, -14.405], [3.97, 3.923, -14.365], [1.292, 6.603, -14.417], [6.646, 6.605, -14.415], [1.308, 3.853, -14.283], [6.634, 3.855, -14.283], [2.648, 11.332, -14.28], [5.292, 11.33, -14.276], [7.982, 11.35, -14.238], [2.631, 5.392, -12.495], [5.31, 5.393, -12.485], [3.97, 0.889, -12.708], [7.982, 5.362, -12.475], [3.976, 10.034, -12.252], [6.677, 10.104, -12.308], [1.304, 0.933, -12.675], [1.271, 10.101, -12.305], [6.635, 0.93, -12.67], [3.973, 7.526, -11.901], [3.976, 3.188, -11.708], [6.688, 7.589, -12.017], [1.257, 7.585, -12.016], [6.692, 3.252, -11.634], [1.256, 3.249, -11.628], [2.133, 5.88, -10.077], [2.423, 10.128, -10.038], [5.86, 5.878, -10.077], [2.6, 2.168, -9.682], [5.555, 10.128, -10.034], [5.376, 2.166, -9.681], [2.058, 12.086, -8.551], [5.943, 12.086, -8.554], [2.044, 8.029, -8.677], [5.961, 8.03, -8.678], [2.012, 4.123, -8.34], [6.001, 4.119, -8.345], [-0.008, 0.063, -7.167], [-0.007, 8.101, -7.243], [4.003, 12.048, -7.043], [8.015, 4.065, -6.98], [4.004, 8.034, -7.165], [4.008, 4.114, -6.944], [4.009, 2.033, -5.644], [4.009, 6.12, -5.617], [4.008, 10.017, -5.682], [8.018, 2.013, -5.664], [8.018, 6.126, -5.686], [8.018, 10.064, -5.736], [6.015, 10.024, -4.253], [6.015, 2.005, -4.253], [6.015, 6.015, -4.253], [2.005, 10.024, -4.253], [2.005, 2.005, -4.253], [2.005, 6.015, -4.253], [6.015, 0.0, -2.835], [6.015, 4.01, -2.835], [6.015, 8.019, -2.835], [2.005, 12.029, -2.835], [2.005, 4.01, -2.835], [2.005, 8.019, -2.835], [0.0, 8.019, -1.418], [0.0, 0.0, -1.418], [0.0, 4.01, -1.418], [4.01, 8.019, -1.418], [4.01, 0.0, -1.418], [4.01, 4.01, -1.418], [0.0, 10.024, 0.0], [0.0, 2.005, 0.0], [0.0, 6.015, 0.0], [4.01, 10.024, 0.0], [4.01, 2.005, 0.0], [4.01, 6.015, 0.0], [2.005, 6.015, 1.418], [2.005, 10.024, 1.418], [2.005, 2.005, 1.418], [6.015, 6.015, 1.418], [6.015, 10.024, 1.418], [6.015, 2.005, 1.418], [2.005, 8.019, 2.835], [2.005, 12.029, 2.835], [2.005, 4.01, 2.835], [6.015, 8.019, 2.835], [6.015, 12.029, 2.835], [6.015, 4.01, 2.835], [4.01, 4.01, 4.253], [4.01, 8.019, 4.253], [4.01, 0.0, 4.253], [8.019, 4.01, 4.253], [8.019, 8.019, 4.253], [8.019, 0.0, 4.253], [3.978, 6.016, 5.672], [4.001, 10.007, 5.671], [3.998, 1.998, 5.675], [8.078, 6.016, 5.671], [8.03, 10.006, 5.673], [8.041, 1.997, 5.677], [6.03, 6.017, 6.988], [6.02, 1.986, 7.061], [6.015, 10.005, 7.068], [2.012, 2.017, 7.137], [2.007, 9.936, 7.115], [2.022, 5.988, 7.195], [6.039, 4.034, 8.368], [6.03, 7.976, 8.446], [1.999, 11.958, 8.485], [5.995, -0.032, 8.499], [2.032, 7.98, 8.695], [2.034, 3.98, 8.662], [8.018, 11.885, 9.924], [7.913, 7.88, 10.008], [7.907, 3.959, 9.939], [3.975, 11.882, 9.956], [4.185, 3.958, 9.954], [4.169, 7.847, 10.038], [4.736, 1.978, 11.346], [7.426, 1.98, 11.347], [7.384, 10.025, 11.556], [4.803, 10.032, 11.559], [2.071, 2.209, 11.822], [2.078, 9.998, 11.774], [7.474, 5.149, 12.056], [7.446, 7.661, 12.479], [4.675, 5.18, 12.045], [4.728, 7.689, 12.51], [2.077, 7.583, 12.539], [0.763, 0.108, 12.539], [2.072, 4.604, 12.498], [3.398, 0.12, 12.543], [6.087, 0.108, 12.54], [6.081, 6.039, 14.146], [0.747, 6.055, 14.218], [3.404, 6.052, 14.23], [7.425, 1.457, 14.265], [4.754, 1.448, 14.28], [7.429, 10.646, 14.228], [4.747, 10.644, 14.233], [2.077, 1.401, 14.384], [2.079, 10.725, 14.362], [2.076, 8.193, 15.133], [7.427, 8.181, 15.051], [4.746, 8.18, 15.071], [2.077, 3.928, 15.078], [7.413, 3.947, 14.979], [4.759, 3.947, 14.99], [2.075, 6.045, 16.543], [7.41, 6.052, 16.524], [4.768, 6.052, 16.529], [0.721, 2.225, 16.548], [6.091, 2.232, 16.546], [3.435, 2.224, 16.556], [2.078, 0.039, 16.597], [7.414, 0.035, 16.536], [4.766, 0.033, 16.543], [0.726, 9.893, 16.563], [6.091, 9.881, 16.527], [3.428, 9.894, 16.56], [2.079, 3.921, 18.02], [7.425, 3.927, 18.011], [4.754, 3.926, 18.005], [2.08, 8.182, 18.039], [7.425, 8.189, 18.054], [4.753, 8.191, 18.054], [2.081, 10.662, 18.839], [7.426, 10.671, 18.829], [4.754, 10.668, 18.828], [2.081, 1.432, 18.805], [7.426, 1.418, 18.793], [4.754, 1.417, 18.794], [0.739, 6.037, 18.819], [6.089, 6.04, 18.814], [3.42, 6.037, 18.824], [0.748, 0.074, 20.633], [6.088, 0.074, 20.628], [3.417, 0.07, 20.644], [2.084, 4.686, 20.651], [7.427, 4.695, 20.655], [4.751, 4.69, 20.652], [2.084, 7.463, 20.648], [7.426, 7.481, 20.647], [4.752, 7.47, 20.647], [2.079, 2.173, 21.447], [7.429, 2.176, 21.433], [4.757, 2.172, 21.445], [2.08, 9.938, 21.428], [7.428, 9.94, 21.419], [4.755, 9.933, 21.414], [2.083, -0.004, 22.944], [7.428, 0.023, 22.915], [4.753, -0.009, 22.941], [0.755, 8.262, 22.966], [6.084, 8.264, 22.969], [3.417, 8.265, 22.982], [2.084, 6.07, 22.909], [7.428, 6.088, 22.885], [4.753, 6.072, 22.905], [0.749, 3.909, 22.876], [6.088, 3.908, 22.868], [3.418, 3.895, 22.887], [2.08, 9.961, 24.565], [7.43, 9.985, 24.462], [4.759, 9.962, 24.564], [2.077, 2.2, 24.323], [7.428, 2.192, 24.282], [4.76, 2.197, 24.317]]}}, {"contact_face": "(100)", "contact_strains_percent": [6.8, -4.5], "area_angstrom2": 48.2, "formula": "As25Ga52V12", "electron_barrier_eV": 0.69, "hole_barrier_eV": 0.53, "interface_energy_J_per_m2": 0.95, "k_mesh": [6, 4, 1], "largest_force_eV_per_angstrom": 0.042, "relaxation_settled": true, "thickest_mixed_layer_angstrom": 0.0, "contact_atoms": 40, "contact_atoms_over_3.6_angstrom_from_the_semiconductors": 26, "structure_from_the_learned_potential": {"lattice_angstrom": [[4.01, 4.01, 0.0], [-8.019, 4.01, 0.0], [-3.277, 2.74, 36.118]], "species": ["V", "V", "Ga", "Ga", "Ga", "Ga", "V", "V", "Ga", "Ga", "As", "As", "Ga", "Ga", "Ga", "As", "As", "As", "Ga", "Ga", "Ga", "As", "As", "As", "Ga", "Ga", "Ga", "As", "As", "As", "Ga", "Ga", "Ga", "As", "As", "As", "Ga", "Ga", "Ga", "As", "As", "As", "Ga", "Ga", "Ga", "As", "As", "As", "Ga", "Ga", "Ga", "As", "As", "As", "Ga", "Ga", "Ga", "As", "As", "Ga", "Ga", "V", "V", "Ga", "Ga", "Ga", "Ga", "V", "V", "Ga", "Ga", "Ga", "Ga", "Ga", "Ga", "V", "V", "Ga", "Ga", "Ga", "Ga", "V", "V", "Ga", "Ga", "Ga", "Ga", "Ga", "Ga"], "cartesian_positions_angstrom": [[-0.855, 5.186, -14.302], [-2.914, 3.153, -14.238], [-0.361, 2.607, -14.028], [1.604, 4.641, -13.644], [-3.385, 5.564, -13.374], [-5.405, 3.633, -13.223], [0.067, 0.161, -13.076], [2.057, 2.15, -12.989], [-1.483, 4.01, -12.068], [-3.844, 2.112, -11.816], [0.021, 1.97, -11.345], [-4.109, 6.619, -11.192], [-1.899, 5.94, -10.096], [-2.161, 1.985, -9.955], [1.935, 2.01, -9.825], [-5.956, 3.936, -8.568], [-2.014, 4.004, -8.534], [1.984, 4.03, -8.477], [-7.983, 3.999, -7.12], [-3.995, 4.014, -7.088], [-0.028, 4.008, -7.072], [-4.009, 6.019, -5.681], [0.005, 1.989, -5.684], [-4.013, 2.007, -5.672], [-2.005, 2.005, -4.253], [-2.005, 6.015, -4.253], [-6.015, 6.015, -4.253], [-2.005, 4.01, -2.835], [-6.015, 4.01, -2.835], [2.005, 4.01, -2.835], [0.0, 0.0, -1.418], [0.0, 4.01, -1.418], [-4.01, 4.01, -1.418], [0.0, 2.005, 0.0], [0.0, 6.015, 0.0], [-4.01, 6.015, 0.0], [-2.005, 6.015, 1.418], [2.005, 2.005, 1.418], [-2.005, 2.005, 1.418], [-6.015, 4.01, 2.835], [2.005, 4.01, 2.835], [-2.005, 4.01, 2.835], [0.0, 4.01, 4.253], [-4.01, 4.01, 4.253], [0.0, 0.0, 4.253], [-0.005, 6.018, 5.671], [-4.018, 6.014, 5.68], [0.011, 2.0, 5.683], [-2.006, 2.033, 7.074], [-2.012, 6.006, 7.084], [-6.008, 5.984, 7.121], [1.975, 4.034, 8.481], [-2.006, 4.024, 8.529], [-5.949, 3.956, 8.564], [-0.011, 0.071, 9.823], [0.008, 4.165, 9.957], [-3.943, 3.911, 10.089], [-4.62, 6.113, 11.192], [0.032, 1.987, 11.336], [-0.113, 5.862, 11.806], [-2.013, 3.507, 12.066], [3.859, 3.967, 12.978], [1.832, 1.939, 13.074], [-5.64, 3.408, 13.221], [-3.555, 5.404, 13.368], [1.371, 4.419, 13.631], [-0.606, 2.376, 14.021], [-1.152, 4.921, 14.241], [-3.191, 2.86, 14.296], [-5.006, 6.811, 15.273], [-7.028, 4.761, 15.305], [-3.225, 4.959, 15.884], [-5.246, 2.954, 15.842], [-1.438, 3.177, 16.397], [0.586, 5.153, 16.326], [-3.298, 7.053, 17.422], [-5.312, 5.022, 17.438], [2.163, 3.578, 17.669], [0.17, 1.572, 17.73], [-2.846, 4.58, 18.421], [-4.845, 2.572, 18.405], [-0.295, 4.037, 18.68], [-2.301, 2.019, 18.685], [-4.449, 6.188, 19.714], [-6.414, 4.157, 19.788], [-0.213, 1.972, 20.275], [1.793, 3.95, 20.225], [-2.014, 3.748, 20.812], [-0.054, 5.74, 20.833]]}, "structure_relaxed_in_r2scan": {"lattice_angstrom": [[4.01, 4.01, 0.0], [-8.019, 4.01, 0.0], [-3.252, 2.728, 36.119]], "species": ["V", "V", "Ga", "Ga", "Ga", "Ga", "V", "V", "Ga", "Ga", "As", "As", "Ga", "Ga", "Ga", "As", "As", "As", "Ga", "Ga", "Ga", "As", "As", "As", "Ga", "Ga", "Ga", "As", "As", "As", "Ga", "Ga", "Ga", "As", "As", "As", "Ga", "Ga", "Ga", "As", "As", "As", "Ga", "Ga", "Ga", "As", "As", "As", "Ga", "Ga", "Ga", "As", "As", "As", "Ga", "Ga", "Ga", "As", "As", "Ga", "Ga", "V", "V", "Ga", "Ga", "Ga", "Ga", "V", "V", "Ga", "Ga", "Ga", "Ga", "Ga", "Ga", "V", "V", "Ga", "Ga", "Ga", "Ga", "V", "V", "Ga", "Ga", "Ga", "Ga", "Ga", "Ga"], "cartesian_positions_angstrom": [[-0.855, 5.189, -14.293], [-2.908, 3.149, -14.236], [-0.355, 2.607, -14.064], [1.597, 4.63, -13.612], [-3.388, 5.556, -13.324], [-5.396, 3.638, -13.16], [0.082, 0.2, -13.035], [2.029, 2.144, -12.974], [-1.488, 3.969, -12.104], [-3.865, 2.07, -11.811], [0.034, 1.994, -11.285], [-4.121, 6.611, -11.175], [-1.889, 5.998, -10.101], [-2.168, 1.94, -9.966], [1.941, 2.015, -9.775], [-5.972, 3.942, -8.525], [-2.01, 4.004, -8.557], [1.984, 4.034, -8.43], [-7.987, 4.003, -7.091], [-3.98, 4.012, -7.096], [-0.052, 4.005, -7.07], [-4.006, 6.01, -5.671], [0.002, 1.997, -5.668], [-4.014, 2.009, -5.668], [-2.005, 2.005, -4.253], [-2.005, 6.015, -4.253], [-6.015, 6.015, -4.253], [-2.005, 4.01, -2.835], [-6.015, 4.01, -2.835], [2.005, 4.01, -2.835], [0.0, 0.0, -1.418], [0.0, 4.01, -1.418], [-4.01, 4.01, -1.418], [0.0, 2.005, 0.0], [0.0, 6.015, 0.0], [-4.01, 6.015, 0.0], [-2.005, 6.015, 1.418], [2.005, 2.005, 1.418], [-2.005, 2.005, 1.418], [-6.015, 4.01, 2.835], [2.005, 4.01, 2.835], [-2.005, 4.01, 2.835], [0.0, 4.01, 4.253], [-4.01, 4.01, 4.253], [0.0, 0.0, 4.253], [-0.006, 6.017, 5.668], [-4.01, 6.009, 5.671], [0.003, 2.002, 5.669], [-2.004, 2.052, 7.075], [-2.011, 5.979, 7.096], [-6.013, 5.98, 7.089], [1.972, 4.023, 8.437], [-2.005, 4.01, 8.562], [-5.954, 3.965, 8.519], [-0.013, 0.048, 9.774], [0.057, 4.161, 9.979], [-4.005, 3.882, 10.102], [-4.592, 6.111, 11.184], [0.022, 1.947, 11.296], [-0.046, 5.872, 11.808], [-1.947, 3.497, 12.115], [3.882, 3.973, 12.98], [1.814, 1.906, 13.037], [-5.63, 3.379, 13.167], [-3.529, 5.386, 13.327], [1.399, 4.408, 13.617], [-0.587, 2.353, 14.065], [-1.123, 4.902, 14.248], [-3.178, 2.844, 14.295], [-5.005, 6.798, 15.253], [-7.036, 4.769, 15.315], [-3.229, 4.978, 15.87], [-5.262, 2.983, 15.807], [-1.443, 3.188, 16.406], [0.574, 5.176, 16.341], [-3.297, 7.084, 17.428], [-5.324, 5.053, 17.442], [2.164, 3.594, 17.702], [0.147, 1.591, 17.736], [-2.854, 4.607, 18.427], [-4.848, 2.598, 18.39], [-0.285, 4.081, 18.682], [-2.318, 2.042, 18.698], [-4.446, 6.194, 19.722], [-6.435, 4.18, 19.784], [-0.224, 2.006, 20.316], [1.78, 3.963, 20.259], [-2.01, 3.767, 20.806], [-0.041, 5.745, 20.872]]}}], "notes_on_the_results": {"notes": ["the search could add or remove atoms at the chemical potentials given, as if from a reservoir, and the interface energy includes what that gained; had the two crystals been their only source, with pure elements left over, the same cells would give 1.20 J/m², or less if those elements reacted in turn", "the calculated gap is 0.2 to 0.4 eV narrower than the measured one"]}, "run_times": ["structure search with the learned potential PET-MAD, 2 runs (89 to 204 atoms): 628 to 1,023 s each on 16 vCPUs (AMD EPYC).", "r²SCAN relaxation in our DFT code (204 atoms): 703 s on 60 vCPUs (AMD EPYC).", "r²SCAN single point in our DFT code (204 atoms): 300 s on 60 vCPUs (AMD EPYC).", "r²SCAN relaxation in our DFT code (89 atoms): 148 s on 16 vCPUs (AMD EPYC).", "r²SCAN single point in our DFT code (89 atoms): 188 s on 16 vCPUs (AMD EPYC)."]}